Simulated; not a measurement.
{"formula": "NiAu6Zn3", "space_group": "P2_1/m", "property": "relaxed structure and formation energy", "method": {"name": "r²SCAN", "program": "our DFT code", "known_error": "On alloys and other crystals with few anions or none in our tests, it missed measured formation enthalpies by 0.05 eV per atom and volumes by 1.5% on average. Its competing phases and elements may have used any of our builds. Put on one zero, their energies agreed within 0.13 meV per atom in nine of ten, but about one magnetic run in fifty ended in another state."}, "notes": ["A learned potential took the relaxation's first steps, and DFT finished it. No distortion of lower symmetry was looked for, except any that an order of spins or orbitals brings, so the crystal may be unstable against one.", "The values with spin–orbit coupling rest on a further run, with no atom moved. All the others leave it out. In our tests on six compounds, our DFT code and VASP differed by 0.01 eV per atom on average in the coupling's effect on the formation energy.", "The hull is built from a list of measured and predicted phases of these elements, in the same method. Most of those were relaxed by a learned potential and then loosely by DFT, which in a few left the potential's cell as it was.", "In our tests the cohesive energies of 22 transition metals missed by 0.4 eV per atom on average, and a compound carries its elements' errors in proportion.", "The states at the Fermi level are averaged over about 0.1 eV.", "A label such as Au1 counts that element's sites, in the structure's order.", "The formation energy is relative to ferromagnetic fcc Ni, fcc Au and hcp Zn.", "Our list of phases has no other structure of this formula, so none was compared."], "values": {"formation_energy_eV_per_atom": -0.117, "energy_above_hull_meV_per_atom": 54, "cohesive_energy_eV_per_atom": 3.08, "band_gap_eV": 0.0, "states_at_fermi_level_per_eV_per_atom": 0.35, "unenhanced_sommerfeld_coefficient_mJ_per_K2_per_mol_of_atoms": 0.82, "density_g_per_cm3": 15.19, "volume_Å3_per_atom": 15.7, "magnetic_order": "none", "formation_energy_with_spin_orbit_eV_per_atom": -0.128, "band_gap_with_spin_orbit_eV": 0.0, "states_at_fermi_level_with_spin_orbit_per_eV_per_atom": 0.36, "dimensions_of_bonding": 3, "is_polar": false, "nearest_neighbours_Å": {"Ni–Au": 2.6, "Au–Zn": 2.65}, "neighbours": {"Ni": "8 Au at 2.60 to 2.83 Å, 2 Zn at 2.82 and 2.84 Å and 2 Ni at 2.87 Å [anticuboctahedron]", "Au1": "7 Zn at 2.77 to 2.90 Å and 5 Au at 2.81 to 2.92 Å [anticuboctahedron]", "Au2": "4 Zn (1 at 2.65, 2 at 2.78 and 1 at 2.93 Å), 1 Ni at 2.68 Å and 7 Au at 2.83 to 2.96 Å [anticuboctahedron]", "Au3": "4 Zn (1 at 2.77, 2 at 2.81 and 1 at 2.96 Å) and 8 Au at 2.81 to 3.02 Å [anticuboctahedron]", "Au4": "5 Zn at 2.71 to 2.83 Å, 1 Ni at 2.83 Å and 6 Au (2 at 2.84, 1 at 2.87 and 3 at 2.96 Å) [anticuboctahedron]", "Au5": "4 Zn (1 at 2.66, 2 at 2.74 and 1 at 2.87 Å), 3 Ni (1 at 2.67 and 2 at 2.71 Å) and 5 Au at 2.79 to 2.98 Å [anticuboctahedron]", "Au6": "3 Ni (1 at 2.60 and 2 at 2.72 Å), 4 Zn (1 at 2.68, 2 at 2.73 and 1 at 3.00 Å) and 5 Au at 2.79 to 3.02 Å [anticuboctahedron]", "Zn1": "9 Au at 2.68 to 2.96 Å, 1 Ni at 2.82 Å and 2 Zn at 2.89 Å [anticuboctahedron]", "Zn2": "11 Au at 2.77 to 3.00 Å and 1 Zn at 2.96 Å [anticuboctahedron]", "Zn3": "8 Au at 2.65 to 2.90 Å, 1 Ni at 2.84 Å and 3 Zn (2 at 2.89 and 1 at 2.96 Å) [anticuboctahedron]"}, "lowest_mixture_of_other_formulas": [{"formula": "Au3Zn", "space_group": "Cmce", "share_of_atoms": 0.8, "formation_energy_eV_per_atom": -0.149, "structure_is_from": "the Materials Project"}, {"formula": "NiZn", "space_group": "P4/mmm", "share_of_atoms": 0.2, "formation_energy_eV_per_atom": -0.254, "structure_is_from": "the Materials Project"}], "energy_above_that_mixture_meV_per_atom": 54}, "structure": {"cell": {"a": 7.468, "b": 4.551, "c": 9.882, "beta": 110.79}, "sites": [["Ni", "2e", 0.1094, 0.25, 0.0718], ["Au", "2e", 0.1009, 0.25, 0.5768], ["Au", "2e", 0.2846, 0.25, 0.3605], ["Au", "2e", 0.5023, 0.25, 0.6624], ["Au", "2e", 0.5141, 0.25, 0.1707], ["Au", "2e", 0.7276, 0.25, 0.9793], ["Au", "2e", 0.9338, 0.25, 0.7927], ["Zn", "2e", 0.3169, 0.25, 0.8821], ["Zn", "2e", 0.7041, 0.25, 0.4748], ["Zn", "2e", 0.9053, 0.25, 0.2653]], "relaxed_in": "r²SCAN", "before_relaxation": {"source": "a calculated one from the Alexandria database", "space_group": "P2_1/m", "cell": {"a": 7.551, "b": 4.635, "c": 9.937, "beta": 109.99}, "sites": [["Ni", "2e", 0.106, 0.25, 0.0702], ["Au", "2e", 0.1009, 0.25, 0.5751], ["Au", "2e", 0.2858, 0.25, 0.3601], ["Au", "2e", 0.5011, 0.25, 0.6628], ["Au", "2e", 0.512, 0.25, 0.1699], ["Au", "2e", 0.725, 0.25, 0.9787], ["Au", "2e", 0.9296, 0.25, 0.7901], ["Zn", "2e", 0.3135, 0.25, 0.8805], ["Zn", "2e", 0.7034, 0.25, 0.4739], ["Zn", "2e", 0.906, 0.25, 0.2646]]}}, "notes_on_the_results": {"notes": ["No lower state came from starting with parallel or opposed spins."]}, "run_times": {"relaxation_and_ground_state": ["The learned potential PET-OMat, first guess at the structure, which DFT may not use (20 atoms): 8 s on 4 vCPUs (AMD EPYC).", "Our DFT code, r²SCAN single point (20 atoms, 36 k-points, spin-polarised): 87 s on 4 vCPUs (Intel Xeon).", "Our DFT code, r²SCAN single point, 12 runs: from 10 s (20 atoms, 96 k-points, light settings) to 2.6 min (40 atoms, 48 k-points, spin-polarised, light settings) on 16 vCPUs (Intel Xeon), summing to 9.4 min.", "Our DFT code, r²SCAN relaxation, 2 runs (20 atoms): 58 s (120 k-points, 6 steps) and 62 s (288 k-points, 5 steps) on 16 vCPUs (Intel Xeon).", "Our DFT code, r²SCAN single point with band energies (20 atoms, 144 k-points, bands at 234 k-points): 2.6 min on 16 vCPUs (AMD EPYC).", "Our DFT code, r²SCAN single point with density of states (20 atoms, 60 k-points, 480-point k-mesh for the density of states): 20 s on 16 vCPUs (Intel Xeon).", "Our DFT code, r²SCAN+SOC single point with density of states (20 atoms, 60 k-points, 480-point k-mesh for the density of states): 2.0 min on 16 vCPUs (Intel Xeon).", "Together these used 4.5 vCPU-hours."]}}